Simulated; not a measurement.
{"formula": "WSeS", "space_group": "P-3m1", "property": "point defect", "of": {"defect": "N on S's site"}, "method": {"name": "r²SCAN+rVV10 supercell at one k-point, searched from several starting structures in PBEsol, corrected for its size, and set against HSE06's band edges", "program": "VASP 6.6.1, with our DFT code for the band edges and the permittivity, and pydefect 0.10.1 for the correction", "known_error": "Twenty-four acceptors' levels were 0.26 eV from measured ones on average, and mostly too deep; formation energies were 0.5 eV off for Schottky and Frenkel pairs, nearly all in halides, and a like calculation of neutral oxygen vacancies was 0.8 eV off."}, "notes": ["Charges from +1 to −1 were calculated, in a supercell of 54 atoms whose images lie 9.7 Å apart. There, at one mean-value k-point, away from Γ, VASP relaxed six defect structures with PBEsol, and then, with r²SCAN+rVV10, the best at each charge that the defect held. A relaxation stops, often at its first step in the second functional, once it is predicted to gain under 4 meV more in the first or 8 meV in the second, and that gain is counted. One that runs out of steps may have up to 50 meV left. The size correction (after Kumagai and Oba) uses a static permittivity of 5.9 to 14.1 by axis.", "N₂ is taken as no richer than at 1000 K and 1 bar, and all else is at 0 K."], "caution": "Some of these results are doubtful; see the notes after them.", "structure": {"cell": {"a": 3.234, "c": 12.83}, "sites": [["W", "2d", "1/3", "2/3", 0.2402], ["Se", "2d", "1/3", "2/3", 0.6274], ["S", "2d", "1/3", "2/3", 0.879]], "relaxed_in": "r²SCAN+rVV10", "starting_structure": "a calculated one from the Materials Project"}, "values": {"host_band_gap_eV": 1.39, "stable_charges": [0, -1], "transition_levels": [{"charges": "0/-1", "above_valence_band_eV": 0.32, "below_conduction_band_eV": 1.07, "kind": "probably a shallow acceptor"}], "formation_energy_with_fermi_level_at_valence_band_top_eV": {"0": 1.5, "-1": 1.82}, "formation_energy_with_fermi_level_in_mid_gap_eV": 1.13, "growth_for_these_energies": {"favours_the_defect": "most", "chemical_potentials_from_elements_at_0_K_eV": {"N": -1.03, "S": -1.36}, "in_equilibrium_with": ["the phases into which the crystal would decompose, in its place", "N₂ gas at 1000 K and 1 bar", "solid WSe₂ from the Materials Project", "solid WN from OQMD"]}, "unpaired_electrons": {"0": 1, "-1": 0}}, "ground_state": {"method": "r²SCAN+rVV10", "program": "our DFT code", "energy_above_hull_meV_per_atom": 11, "magnetic_order": "none"}, "notes_on_the_results": {"notes": ["Aligned by the mean electrostatic potential, HSE06's valence-band top lies 0.21 eV below r²SCAN+rVV10's, and its conduction-band bottom 0.19 eV above r²SCAN+rVV10's, whose gap is 0.99 eV with the supercell's settings. These values leave out spin–orbit coupling, which narrows the ground state's gap by 0.05 eV. Unless it is said below, a deep level stays put while those edges move, so its depth changes by that edge's shift.", "At a charge of 0 the hole has a wide orbital made of the band's own states, so that hole's energy is counted from the valence-band top, and moves with it from r²SCAN to HSE06.", "At a charge of −1, it has 3 W at 2.03 Å, where S had 3 W at 2.41 Å, and lies 0.5 Å off the site. At a charge of 0, with one unpaired electron and 54% of the atoms' spin on three W and one N, it has 3 W at 2.02 Å, where S had 3 W at 2.41 Å, and lies 0.5 Å off the site.", "These energies put the crystal 11 meV per atom above its competing phases of other formulas, which is within the functional's error, so it is taken as level with them, which narrows the chemical potentials' range or fixes them.", "The following capture's numbers are only for information, and aren't settled, since a carrier has a wide orbital, which so small a cell confines. At a charge of 0 the defect can capture an electron from the conduction-band bottom, which frees 1.07 eV. The atoms then move, by 1.0 amu^½ Å in mass-weighted distance, and give 0.04 eV to phonons, so the emission peaks at 1.03 eV. They relax too little within the cell for the phonons' energy to be told from noise, but by a classical estimate the band is 0.11 eV wide at half its height at 300 K. As it came, that energy is 48 meV, for a Huang–Rhys factor of 0.9, which is only for information. The two states' parabolas cross 6.2 eV up, which is the classical barrier to capture without light. Any error in HSE06's gap passes into these energies.", "These further numbers aren't settled. At a charge of 0 the search for a trapped hole found one that is bound by 0.49 eV, but only 13% of it lies on its leading atom. The distortion that traps the hole costs 0.06 eV, so that its light would peak at 0.84 eV.", "The level (0/−1) is probably shallow, since nearly all of its depth is the correction for the cell's size. Only the nearest neighbours are listed, so longer bonds may be left out.", "The remaining notes are on the crystal's structure and ground state.", "Only estimates put some other structures of this formula higher, so one may still be lower. They rest on stored DFT results in VASP's r²SCAN+rVV10, shifted by a fit to the scale of our DFT code's r²SCAN+rVV10. Only the shift depends on structures that a learned potential relaxed.", "At its size, the gap in r²SCAN+rVV10 is typically 20 to 40% too narrow, by our tests, and can be under half the real one."]}, "run_times": {"this_property": ["Our DFT code, r²SCAN single point, 2 runs (6 atoms): 6 s (98 k-points) and 8 s (432 k-points) on 4 vCPUs (AMD EPYC).", "Our DFT code, r²SCAN single point with band energies, 4 runs (6 atoms): from 5 s (225 k-points, bands at 4 k-points) to 11 s (98 k-points, bands at 96 k-points) on 4 vCPUs (AMD EPYC), summing to 30 s.", "Our DFT code, HSE06 single point with band energies (6 atoms, 225 k-points, bands at 4 k-points): 71 s on 16 vCPUs (Intel Xeon).", "Our DFT code, r²SCAN DFPT Γ-point phonons, permittivity and Born charges with their ground state (6 atoms, 225 k-points, further k-points of its own for the field's response): 32 s on 4 vCPUs (AMD EPYC 9R45).", "pydefect, finite-size charge corrections, 11 runs: 2 to 4 s each on 4 vCPUs (AMD EPYC), summing to 29 s.", "Its runs, timed or not, include those on the perfect crystal, and any on an element, but not those behind its hull of competing phases."]}}